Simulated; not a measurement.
{"formula": "LaGaBi2", "space_group": "P6/mmm", "property": "vacancy", "of": {"defect": "Bi vacancy", "site": ["Bi", "1b", 0, 0, 0.5], "charge": 0}, "method": {"name": "r²SCAN+rVV10 supercell, relaxed in a fixed cell", "program": "dft", "known_error": "In 25 pure metals the vacancy's energy was 0.3 eV from the measured one on average and up to 1.1 eV off; no alloy or metallic compound was checked, and of magnetic compounds only two oxides, whose O vacancies were 0.3 and 0.9 eV too high."}, "notes": ["It is in a supercell of 72 atoms that repeats every 13.1 Å.", "Its cell was run without spin, so no moment was looked for.", "In the compound the chemical potential of Bi is at most its element's, and wherever it is lower, the vacancy costs less by as much.", "An element's sites are numbered in the order in which the structure lists them.", "The values leave out spin–orbit coupling."], "structure": {"cell": {"a": 13.621, "c": 4.364}, "sites": [["La", "6l", 0.2257, 0.4514, 0], ["Ga", "6j", 0.1813, 0, 0], ["Bi", "1b", 0, 0, 0.5], ["Bi", "2d", "1/3", "2/3", 0.5], ["Bi", "3f", 0.5, 0, 0], ["Bi", "6k", 0.3243, 0, 0.5]], "relaxed_in": "r²SCAN+rVV10", "starting_structure": "a measured one from the Crystallography Open Database"}, "values": {"formation_energy_with_its_atom_put_in_its_element_eV": 0.82, "the_same_with_no_atom_moved_eV": 0.89, "element_as": "rhombohedral Bi (space group R-3m)", "change_of_net_moment_muB": null}, "ground_state": {"method": "r²SCAN+rVV10", "program": "dft", "energy_above_hull_meV_per_atom": 0, "magnetic_order": "none"}, "notes_on_the_results": {"notes": ["Of the sites that DFT relaxed, the cheapest is Bi1. The energy with no atom moved is rough, since it adds the gain by relaxing as found on the relaxation's coarser k-points.", "Relaxing moves the nearest atoms: 12 Ga by 0.03 Å outwards.", "The final run's finer k-points lowered the vacancy's energy by 0.32 eV, which is included. A learned potential (PET-OMat) gave DFT its first guesses, and found no other low minimum by pushing the atoms around this vacancy. Also relaxed: Bi3, 0.12 eV higher (its largest move is Ga's 0.31 Å); Bi4 from its first guess, 0.67 eV higher (its largest move is Ga's 0.82 Å and its shortest new contact is Ga–Ga at 2.78 Å); Bi4 from the undistorted crystal, 0.77 eV higher (its largest move is Bi's 0.41 Å and its shortest new contact is Bi–Bi at 3.59 Å). Part of that comparison is only on the relaxation's coarser k-points. A further site was relaxed only with that potential, which puts Bi2 higher, though it can misrank them."]}, "run_times": {"this_property": ["The learned potential PET-OMat, relaxations of a supercell with a vacancy (71 atoms, 4 defect positions): 58 s on 16 vCPUs (Intel Xeon).", "r²SCAN+rVV10 relaxation in a fixed cell, 6 runs (2×2×2 k-mesh): from 32 s (72 atoms, 5 steps) to 2.5 min (71 atoms, 10 steps) on 16 vCPUs, summing to 5.9 min.", "r²SCAN+rVV10 single point, 5 runs: from 32 s (24 atoms, 24 k-points) to 2.3 min (71 atoms, 2×2×2 k-mesh) on 4 vCPUs, summing to 6.7 min.", "r²SCAN+rVV10 single point, 2 runs (71 atoms, 5×5×5 k-mesh): 91 s to 2.3 min each on 16 vCPUs (AMD EPYC).", "Together these used 3.3 vCPU-hours.", "Its runs, timed or not, include those on the perfect crystal, but not any shared ones behind its element's energy."]}}